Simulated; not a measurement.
{"material": "perovskite CaTiO₃ with 1 Zn for Ca in 8 formula units, stress-free", "wanted": "its permittivity, soft modes and gap, as a capacitor's dielectric", "series": ["perovskite ATiO₃ with 1 Zn for A in 8 formula units, stress-free: A changes", "perovskite CaTiO₃ with 1 M for Ca in 8 formula units, stress-free: M changes"], "method": "Plane-wave PAW DFT in VASP 6.6.1 (a patched build, r10 and r13), at 0 K and without spin, in a neutral periodic cell, Ca₇ZnTi₈O₂₄. It has a cutoff of 600 eV, mostly the GW potentials, a correction for Pulay stress, and 8 k-points, moved a quarter of a step off Γ. The learned potential PET-MAD searched for distortions from 34 shaken starts, and PBEsol relaxed its lowest minimum. Each functional relaxed the atoms and the lattice itself, and went on downhill wherever a vibration at Γ was unstable, alone or with a strain, whose stiffness was taken from the learned potential. So only distortions with this cell's period were tried. Force constants are by central differences: along all 117 directions in PBEsol, and along the soft and polar ones (17 in r²SCAN+rVV10 and 19 in the LDA) in the others, with PBEsol's between the rest. Optical permittivities and Born charges are by perturbation theory, which VASP doesn't have for meta-GGAs. So each permittivity that is labelled r²SCAN+rVV10 has that functional's structure and forces, but PBEsol's optical part and Born charges on that structure. For fields of 1 MV/cm, the atoms are relaxed at fixed strain under the field's forces on their zero-field Born charges, with the symmetry that the field leaves. Gaps are on a finer mesh through Γ. A hybrid's is for the r²SCAN+rVV10 structure, as PBEsol's gap there plus the hybrid's change from it on a coarse mesh. The dielectric-dependent hybrid is PBE0 with its share of exact exchange set to 1 over PBEsol's mean optical permittivity there. In r²SCAN+rVV10 the force on an atom of Zn has a numerical ripple as it crosses the real-space grid. That was measured by sliding the whole crystal rigidly, at one k-point, and taken off the force constants, though some of it remains in the structure and in the values in a field. ", "definitions": "Permittivities are relative and at fixed strain, for one domain with classical ions at 0 K, and have no part from moving walls, hopping defects or carriers. a, b and c are the conventional axes of the ideal perovskite structure, as this cell deforms them. Where it shears them, values along a, b and c are along the three perpendicular directions that lie nearest to them. A mean is a third of the trace. A numerical range is for every force constant being 0.1 eV/Å² stiffer or softer, and a permittivity is given as over a value where a direction that carries a dipole is too flat to resolve. The permittivity between two fields is the change in electric displacement over the change in field, each applied to the relaxed cell. An axis's soft mode is the lowest transverse vibration that gives at least a tenth of the ions' permittivity along it, or else the one that gives most. Where several give about a tenth, a slight change in the forces can change which that is. A negative frequency is an imaginary one. A polar distortion is one that allows a polarisation which the ions on their ideal sites wouldn't, and may be only a dopant's off-centring. Shifts are from the nearest ideal sites, less the anions' mean shift. Their polarisation has no part from the electrons, and includes that of the atoms that move around a dopant or vacancy, which isn't ferroelectricity. Space groups hold within 0.012 Å, and coordinations are Hoppe's effective ones. A cell's framework is the bonds of the cations on Ti's sites, up to 1.3 times each one's mean length. The cell counts as its phase while it keeps most of the ideal framework's bonds, gains few others, and keeps roughly its shape, so it may be tilted, distorted, or rebuilt around a dopant.", "known_errors": ["Against measurements, where the first method is judged by marks that were set beforehand. In these checks alone, a cell with any polar distortion counts as having a 1/ε of 0, since none of the measured crystals is ferroelectric.", "1/ε of titanates and KTaO₃ at room temperature, in r²SCAN+rVV10, PBEsol and the LDA: 5 values are off by a mean 46%, 61% and 32%, or with signs −43%, −61% and −12% (mark 20%). That misses. Scored again afterwards, with each polar cell's own permittivity: 5 values are off by a mean 36%, 42% and 32%, or with signs −33%, −41% and −12%.", "1/ε of rutile, titanates and BaZrO₃ under 50 K, in r²SCAN+rVV10, PBEsol and the LDA: 6 values are off by a mean 32%, 49% and 31%, or with signs −27%, −49% and −2.7% (mark 20%). That misses.", "1/ε between undoped oxides or their axes, in r²SCAN+rVV10, PBEsol and the LDA: 20 changes are off by 23%, 24% and 26% of their mean size (mark 50%); the sign is right in 20, 20 and 20 of 20 (mark 80%). That passes. Scored again afterwards, with each polar cell's own permittivity: 20 changes are off by 24%, 26% and 26% of their mean size; the sign is right in 20, 19 and 20 of 20.", "1/ε with doping or alloying, in rutile, perovskites and MgO, where Al in rutile has only a sign, in r²SCAN+rVV10, PBEsol and the LDA: 7 changes are off by 132%, 122% and 136% of their mean size (mark 50%); the sign is right in 8, 5 and 7 of 10 (mark 80%). That misses. Scored again afterwards, with each polar cell's own permittivity: 7 changes are off by 62%, 72% and 63% of their mean size; the sign is right in 8, 6 and 7 of 10.", "Whether a crystal, alloy or strained film is ferroelectric when cold, in r²SCAN+rVV10, PBEsol and the LDA: it's right in 17, 15 and 17 of 19 (mark 80%). That passes.", "SrTiO₃'s permittivity between ±1 MV/cm at room temperature, from a fit that is probably extrapolated, and which of two directions in rutile a field lowers more, in r²SCAN+rVV10, PBEsol and the LDA: 1 value is off by 39%, 54% and 17%, or with signs 39%, 54% and 17% (mark 30%); the sign is right in 1, 1 and 1 of 1 (mark 100%). That misses.", "Undoped oxides' soft modes at room temperature, in r²SCAN+rVV10, PBEsol and the LDA: 11 values are off by a mean 17%, 27% and 15%, or with signs −14%, −27% and −9% (mark 15%). That misses.", "Undoped oxides' lattice constants at room temperature, in r²SCAN+rVV10, PBEsol and the LDA: 12 values are off by a mean 0.2%, 0.3% and 1.2%, or with signs −0.2%, −0.3% and −1.2% (mark 0.5%). That passes.", "Undoped oxides' optical permittivity, which for the first method is PBEsol's on its structure, in r²SCAN+rVV10, PBEsol and the LDA: 7 values are off by a mean 15%, 16% and 15%, or with signs 15%, 16% and 15% (mark 10%). That misses.", "Undoped oxides' gaps, mostly optical ones, in HSE06, the dielectric-dependent hybrid, r²SCAN+rVV10, PBEsol and the LDA: 18 values are off by a mean 8%, 6%, 29%, 42% and 40%, or with signs −2.6%, 3.0%, −29%, −42% and −40% (mark 10%); 11 changes are off by 38%, 20%, 38%, 48% and 43% of their mean size (mark 50%); the sign is right in 10, 11, 10, 9 and 10 of 11 (mark 80%). That passes.", "Undoped CaTiO₃'s permittivity in r²SCAN+rVV10 is about 290 to 590 along its axes, against a measured 170 at room temperature (quoted by Železný and others).", "A ferroelectric cell's permittivity is that of one frozen domain. So a dopant or strain that makes it more polar can lower it here, and yet raise it at room temperature, by bringing the Curie point nearer. No such permittivity has a check against measurements.", "A finer k-mesh moved a soft mode's force constant by up to 0.1 eV/Å² in rutile, anatase and SrTiO₃, which is about 3% of a permittivity of 100, and 30% of one of 1,000. Equivalent axes can differ by as much. Four cases were repeated whole on finer meshes, which moved their gaps by under 1%.", "In the first 63 repeats in Quantum ESPRESSO, with other potentials, PBEsol's 1/ε differed by a median 3%. Soft crystals differed more: KTaO₃'s permittivity was about 330 here and 2,500 there, and BaO's 109 and 75.", "A doped cell is one arrangement, and not an average over them. So the arrangement, and the cell's shape, can decide the sign of a change, and of a trend with the share.", "The learned potential slightly favours polar forms. Of the first 135 cells that were searched again from another seed, two ended lower, by 1 and 4 meV per formula unit. "], "doubts": ["Some of these results are doubtful; see the notes after them."], "static_permittivity_along_a_b_c": {"r²SCAN+rVV10": [115, 104, 38.7], "PBEsol": [129, 115, 38.2], "LDA": [103, 86.6, 41.3]}, "mean_static_permittivity": {"r²SCAN+rVV10": 86.0, "PBEsol": 94.2, "LDA": 77.0}, "optical_permittivity_along_a_b_c": {"PBEsol on the r²SCAN+rVV10 structure": [6.21, 6.14, 5.74], "PBEsol": [6.19, 6.12, 5.71], "LDA": [6.29, 6.2, 5.87]}, "along a (the most polarisable axis in PBEsol)": {"static_permittivity's_numerical_range": {"r²SCAN+rVV10": [110, 121], "PBEsol": [123, 137], "LDA": [99.2, 108]}, "permittivity_between_fields_of_±1_MV_per_cm": {"r²SCAN+rVV10": 118, "PBEsol": 128, "LDA": 100}, "polarisation_gained_in_each_field_uC_per_cm2": {"r²SCAN+rVV10": [12.95, 7.74], "PBEsol": [14.29, 8.14], "LDA": [10.06, 7.5]}, "energy_stored_in_each_field_J_per_cm3": {"r²SCAN+rVV10": [6.77, 3.54], "PBEsol": [7.25, 3.65], "LDA": [5.11, 3.5]}}, "soft_mode_along_a_b_c_per_cm": {"r²SCAN+rVV10": [120, 129, 151], "PBEsol": [111, 102, 146], "LDA": [126, 131, 238]}, "its_share_of_the_ions'_permittivity": {"r²SCAN+rVV10": [0.39, 0.25, 0.14], "PBEsol": [0.42, 0.13, 0.14], "LDA": [0.3, 0.24, 0.17]}, "the_cell's_lowest_and_highest_optical_vibration_per_cm": {"PBEsol": [91, 802]}, "gap_eV": {"r²SCAN+rVV10": 2.85, "PBEsol": 2.47, "LDA": 2.48, "HSE06": 4.04, "dielectric-dependent hybrid": 4.0}, "dielectric-dependent_hybrid's_share_of_exact_exchange": 0.166, "space_group": {"r²SCAN+rVV10": "Pm, with a polar distortion", "PBEsol": "Pm, with a polar distortion", "LDA": "Pm, with a polar distortion"}, "a_b_c_A": {"r²SCAN+rVV10": [3.786, 3.796, 3.84], "PBEsol": [3.782, 3.79, 3.841], "LDA": [3.747, 3.756, 3.791]}, "angles_deg": {"r²SCAN+rVV10": [90.0, 91.3, 90.0], "PBEsol": [90.0, 91.4, 90.0], "LDA": [90.0, 91.4, 90.0]}, "volume_per_formula_unit_A3": {"r²SCAN+rVV10": 55.17, "PBEsol": 55.03, "LDA": 53.34}, "mean_polar_shift_of_Ti_along_a_b_c_A": {"r²SCAN+rVV10": [-0.046, 0.0, 0.122], "PBEsol": [-0.047, 0.0, 0.127], "LDA": [-0.037, 0.0, 0.107]}, "polarisation_of_the_ions'_shifts_by_formal_charges_uC_per_cm2": {"r²SCAN+rVV10": 25.5, "PBEsol": 26.6, "LDA": 23.5}, "mean_angle_at_the_anions_that_join_octahedra_deg": {"r²SCAN+rVV10": 152.0, "PBEsol": 151.6, "LDA": 151.2}, "what_explains_them_in_r²SCAN+rVV10": {"by_element": {"Ca": {"mean_bond_A": 2.448, "shortest_bond_A": 2.286, "coordination": 7.6, "largest_shift_A": 0.36, "mean_PBEsol_born_charge_along_a_b_c_e": [2.42, 2.43, 2.52]}, "Zn": {"mean_bond_A": 1.992, "shortest_bond_A": 1.931, "coordination": 3.5, "largest_shift_A": 0.61, "mean_PBEsol_born_charge_along_a_b_c_e": [2.4, 2.29, 2.05]}, "Ti": {"mean_bond_A": 1.943, "shortest_bond_A": 1.842, "coordination": 5.7, "largest_shift_A": 0.17, "mean_PBEsol_born_charge_along_a_b_c_e": [6.75, 6.69, 5.97]}, "O": {"largest_shift_A": 0.62, "mean_PBEsol_born_charge_along_a_b_c_e": [-3.06, -3.04, -2.81]}}, "framework's_bonds": {"ideal": 48, "lost": 0, "new": 0}, "valence_edge": {"over_the_mean_potential_at_the_oxygen_cores_eV": 122.05, "elements'_shares": {"O": 0.95}}, "conduction_edge": {"over_the_mean_potential_at_the_oxygen_cores_eV": 124.9, "elements'_shares": {"Ti": 0.95}}}, "changes": {"from": "perovskite CaTiO₃, stress-free", "1000 over the mean static permittivity": {"r²SCAN+rVV10": 9.6, "PBEsol": 10.4, "LDA": 7.8, "methods_agree_on_the_sign": "yes", "note": "In PBEsol this change is only an estimate, since a direction in the cell that it's compared with is too flat to resolve. With a force constant of 0.02 eV/Å² there, 1000 over that cell's permittivity is 0.2, but it could be from 0 to 0.9."}, "the permittivity between fields of ±1 MV/cm along the most polarisable axis": {"r²SCAN+rVV10": -73.0, "PBEsol": -80.0, "LDA": -49.0, "methods_agree_on_the_sign": "yes"}, "the gap, in eV": {"r²SCAN+rVV10": 0.01, "PBEsol": 0.04, "LDA": 0.06, "HSE06": 0.07, "dielectric-dependent hybrid": 0.14, "methods_agree_on_the_sign": "too close to tell"}}, "second_code": {"method": "PBEsol in Quantum ESPRESSO 7.5, with PseudoDojo's norm-conserving potentials at 100 Ry, on VASP's PBEsol structure and k-points. It has its own optical permittivity, Born charges and forces, with the ions free only along VASP's responses to fields. A negative inverse means that this structure is unstable there.", "1000_over_each_principal_static_permittivity": {"VASP": [7.7, 8.7, 26.3], "Quantum ESPRESSO": [8.2, 9.2, 26.6]}, "mean_optical_permittivity": {"VASP": 6.0, "Quantum ESPRESSO": 5.94}, "its_pressure_less_VASP's_GPa": -0.4}, "r²SCAN+rVV10_structure": {"cell_A": [[7.573, 0.0, -0.085], [0.0, 7.592, 0.0], [-0.085, 0.0, 7.679]], "fractional_positions": {"Ca": "0.0283 0.0000 0.9926; 0.9798 0.5000 0.0231; 0.9832 0.5000 0.5301; 0.5179 0.0000 0.9802; 0.5188 0.0000 0.4774; 0.4810 0.5000 0.0332; 0.4695 0.5000 0.5078", "Zn": "0.9669 0.0000 0.5627", "Ti": "0.2414 0.2484 0.2607; 0.2488 0.2518 0.7551; 0.2414 0.7516 0.2607; 0.2488 0.7482 0.7551; 0.7555 0.2466 0.2585; 0.7434 0.2557 0.7600; 0.7555 0.7534 0.2585; 0.7434 0.7443 0.7600", "O": "0.2927 0.2073 0.9892; 0.0020 0.2266 0.1908; 0.2781 0.0000 0.2827; 0.2152 0.2983 0.4935; 0.0006 0.2983 0.7862; 0.1813 0.0000 0.7037; 0.2927 0.7927 0.9892; 0.0020 0.7734 0.1908; 0.2330 0.5000 0.1986; 0.2152 0.7017 0.4935; 0.0006 0.7017 0.7862; 0.3035 0.5000 0.7755; 0.7072 0.2931 0.9935; 0.5071 0.2816 0.2899; 0.7140 0.0000 0.2108; 0.8079 0.1981 0.4969; 0.5011 0.2037 0.7027; 0.7876 0.0000 0.7955; 0.7072 0.7069 0.9935; 0.5071 0.7184 0.2899; 0.7948 0.5000 0.2827; 0.8079 0.8019 0.4969; 0.5011 0.7963 0.7027; 0.7163 0.5000 0.6898"}}, "notes_on_the_results": {"doubts": ["In r²SCAN+rVV10, PBEsol and the LDA the cell is polar, so its permittivity may be a frozen ferroelectric's, and far from that at room temperature."]}, "run_times": ["a search with the learned potential PET-MAD (40 atoms): 223 s on 16 vCPUs (AMD EPYC).", "PBEsol permittivity and Born charges by perturbation theory in Quantum ESPRESSO (40 atoms): 2,682 s on 32 vCPUs (Intel Xeon).", "PBEsol forces on displaced atoms in Quantum ESPRESSO, 3 runs (40 atoms): 542 to 1,010 s each on 32 vCPUs (AMD EPYC, Intel Xeon)."]}